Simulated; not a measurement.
{"formula": "V2RhPt9", "space_group": "P4/mmm", "property": "Bader charges", "method": {"name": "r²SCAN, with Bader's analysis of the density", "program": "our DFT code", "known_error": "In our tests on over 100 crystals, our DFT code's and VASP's mean charges of an element differed by 0.01 e in the median, and by about 0.3 e at most, in perchlorates, where our DFT code's match a calculation with all the electrons."}, "notes": ["Sites are numbered by element in the order of the structure's list, and are given only where an element's atoms differ by 0.05 e or more.", "A Bader charge is not an oxidation state: in a salt it's usually smaller, and in an alloy it also counts how the atoms share the space.", "Our own script averages the atoms' charges, and gives any maximum of the density on a bond between two like atoms of a non-metal or metalloid to those atoms.", "Electrons between the atoms, as in an electride, count as an atom's unless the density has a maximum there.", "The values leave out spin–orbit coupling.", "The remaining notes are on the crystal's structure and ground state.", "r²SCAN can give a metal moments that are too large, or that the real one lacks, and can choose the wrong order."], "caution": "The crystal's structure or ground state is in some doubt; see the notes after the results.", "values": {"mean_charges_e": {"V": 1.42, "Rh": 0.2, "Pt": -0.34}, "charges_of_unlike_sites_e": {"Pt1": -0.15, "Pt2": -0.44, "Pt3": -0.42, "Pt4": -0.29}, "mean_basin_volumes_Å3": {"V": 9.1, "Rh": 13.7, "Pt": 16.2}}, "structure": {"cell": {"a": 3.895, "c": 11.718}, "sites": [["V", "2g", 0, 0, 0.3291], ["Rh", "1a", 0, 0, 0], ["Pt", "1c", 0.5, 0.5, 0], ["Pt", "2e", 0, 0.5, 0.5], ["Pt", "2h", 0.5, 0.5, 0.3354], ["Pt", "4i", 0, 0.5, 0.1711]], "relaxed_in": "r²SCAN", "starting_structure": "a calculated one from the Alexandria database"}, "ground_state": {"method": "r²SCAN", "program": "our DFT code", "energy_above_hull_meV_per_atom": 32, "magnetic_order": "ferromagnetic", "kind_of_order_is_decided_in_this_method": false}, "notes_on_the_results": {"notes": ["The remaining notes are on the crystal's structure and ground state.", "The magnetic order is undecided, since the lowest states are too close to rank with confidence."]}, "run_times": {"this_property": ["Our DFT code, r²SCAN single point with Bader charges (12 atoms, 588 k-points, spin-polarised): 88 s on 16 vCPUs (Intel Xeon)."]}}